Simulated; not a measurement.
{"formula": "C4H14Br2N2O", "space_group": "C2/c", "property": "electric field gradients and quadrupole couplings", "method": {"name": "r²SCAN+rVV10", "program": "dft", "known_error": "In our tests on 74 crystals, 83 quadrupole couplings of various elements lay typically 10% from the measured ones, and within 25% four times in five, though small ones can be far off."}, "notes": ["The gradients are for atoms at rest. Vzz is the tensor's principal value of largest size. A coupling is the size of eQVzz/h, for the isotope's tabulated quadrupole moment Q (Stone, IAEA, INDC(NDS)-0833, 2021). A site's number counts its element's sites in the structure's order.", "Our tests had no ²H, and no ¹⁴N in a molecule. Where water or a CH₃, NH₃ or NH₄ group turns, a measured coupling is an average, and can be far smaller.", "The remaining notes are on the crystal's structure and ground state.", "In a crystal of molecules, the gap in r²SCAN+rVV10 was typically 35 to 45% narrower than by G₀W₀ in our tests."], "caution": "Some of these results are doubtful; see the notes after them.", "structure": {"cell": {"a": 11.438, "b": 5.717, "c": 13.856, "beta": 109.39}, "sites": [["C", "8f", 0.1525, 0.0801, 0.4837], ["C", "8f", 0.2243, 0.4489, 0.4322], ["H", "8f", 0.0491, 0.2159, 0.7243], ["H", "8f", 0.0866, 0.1767, 0.5102], ["H", "8f", 0.0825, 0.2378, 0.342], ["H", "8f", 0.1131, 0.0891, 0.9542], ["H", "8f", 0.1578, 0.457, 0.9589], ["H", "8f", 0.2233, 0.1232, 0.3639], ["H", "8f", 0.2365, 0.4608, 0.8669], ["O", "4e", 0, 0.891, 0.25], ["N", "8f", 0.168, 0.216, 0.3972], ["Br", "8f", 0.1154, 0.4273, 0.1577]], "relaxed_in": "r²SCAN+rVV10", "starting_structure": "a measured one from the Crystallography Open Database"}, "values": {"sites": {"C1": {"Vzz_1e21_V_per_m2": 3.65, "asymmetry": 0.33}, "C2": {"Vzz_1e21_V_per_m2": 3.8, "asymmetry": 0.43}, "H1": {"Vzz_1e21_V_per_m2": 3.89, "asymmetry": 0.12, "isotope": "2H", "quadrupole_coupling_size_MHz": 0.269, "highest_NQR_line_MHz": 0.21}, "H2": {"Vzz_1e21_V_per_m2": 2.6, "asymmetry": 0.06, "isotope": "2H", "quadrupole_coupling_size_MHz": 0.18, "highest_NQR_line_MHz": 0.138}, "H3": {"Vzz_1e21_V_per_m2": 2.91, "asymmetry": 0.04, "isotope": "2H", "quadrupole_coupling_size_MHz": 0.201, "highest_NQR_line_MHz": 0.153}, "H4": {"Vzz_1e21_V_per_m2": 2.73, "asymmetry": 0.04, "isotope": "2H", "quadrupole_coupling_size_MHz": 0.189, "highest_NQR_line_MHz": 0.143}, "H5": {"Vzz_1e21_V_per_m2": 2.62, "asymmetry": 0.08, "isotope": "2H", "quadrupole_coupling_size_MHz": 0.181, "highest_NQR_line_MHz": 0.139}, "H6": {"Vzz_1e21_V_per_m2": 2.5, "asymmetry": 0.03, "isotope": "2H", "quadrupole_coupling_size_MHz": 0.173, "highest_NQR_line_MHz": 0.131}, "H7": {"Vzz_1e21_V_per_m2": 2.59, "asymmetry": 0.04, "isotope": "2H", "quadrupole_coupling_size_MHz": 0.179, "highest_NQR_line_MHz": 0.136}, "O": {"Vzz_1e21_V_per_m2": -14.5, "asymmetry": 0.8, "isotope": "17O", "quadrupole_coupling_size_MHz": 9.0, "highest_NQR_line_MHz": 2.46}, "N": {"Vzz_1e21_V_per_m2": -2.16, "asymmetry": 0.88, "isotope": "14N", "quadrupole_coupling_size_MHz": 1.07, "highest_NQR_line_MHz": 1.04}, "Br": {"Vzz_1e21_V_per_m2": -5.18, "asymmetry": 0.89, "Vzz_axis": "at 87° to the line to its nearest atom, an H", "isotope": "79Br", "quadrupole_coupling_size_MHz": 38.7, "highest_NQR_line_MHz": 21.7}}}, "ground_state": {"method": "r²SCAN+rVV10", "program": "dft", "energy_above_hull_meV_per_atom": 101, "magnetic_order": "none"}, "notes_on_the_results": {"notes": ["By Löwdin's projections, Br's p orbital along the axis of Vzz holds 1.94 electrons, and the two across it 1.88 each on average. These counts move charge from anions to cations, so they compare only between sites with like neighbours, and to about 0.03 electron. In our tests an imbalance of under 0.2 electron followed the gradient poorly.", "Where the asymmetry is near 1, Vzz's sign and axis say little."]}, "run_times": {"this_property": ["r²SCAN+rVV10 single point with electric field gradients (46 atoms, 120 k-points): 13 s on 16 vCPUs (AMD EPYC).", "r²SCAN+rVV10 single point (46 atoms, 120 k-points): 18 s on 16 vCPUs (AMD EPYC).", "Together these used 8.3 vCPU-minutes."]}}